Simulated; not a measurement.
{"formula": "Ag2MgTeS4", "space_group": "Imma", "property": "plasma frequency and Fermi velocity", "method": {"name": "r²SCAN", "program": "The DFT code and BoltzTraP2 26.3.1", "known_error": "In our tests on 28 metals, its plasma frequencies missed the measured ones by 13% in the median and were mostly too high, most of all in the magnets Fe and FeSn, at 1.7 and 2.6 times the measured."}, "notes": ["BoltzTraP2 interpolated the bands from 280 irreducible k-points. The sums over the Fermi surface are at 300 K, without spin–orbit coupling. The plasma frequency is Drude's, unscreened. All electrons are taken to have one mean free path λ, which isn't calculated. Correlations that make electrons heavier are left out.", "The remaining notes are on the crystal's structure and ground state.", "r²SCAN puts Cu's and Ag's filled d levels too high, so such a compound's gap is typically 0.6 to 1.1 eV too narrow, and can close."], "caution": "Some of these results are doubtful; see the notes after them.", "values": {"plasma_frequency_eV": 1.25, "rms_fermi_velocity_1e5_m_per_s": 4.71, "resistivity_times_mean_free_path_1e-16_ohm_m2": 158, "lowest_plasma_frequency_eV": 0.97, "highest_plasma_frequency_eV": 1.48, "resistivity_times_mean_free_path_along_best_axis_1e-16_ohm_m2": 114, "resistivity_times_mean_free_path_along_worst_axis_1e-16_ohm_m2": 228}, "structure": {"cell": {"a": 7.596, "b": 7.722, "c": 10.786}, "sites": [["Ag", "4a", 0, 0, 0], ["Ag", "4c", 0.25, 0.25, 0.25], ["Mg", "4d", 0.25, 0.25, 0.75], ["Te", "4b", 0, 0, 0.5], ["S", "8h", 0, 0.0152, 0.7476], ["S", "8i", 0.2498, 0.25, 0.5068]], "relaxed_in": "r²SCAN", "starting_structure": "a calculated one from the Alexandria database"}, "ground_state": {"method": "r²SCAN", "program": "dft", "energy_above_hull_meV_per_atom": 76, "magnetic_order": "none"}, "notes_on_the_results": {"notes": ["The plasma frequency is 1.48 eV along c, 1.24 along b and 0.97 along a, with a root mean square of 1.25. On their own k-mesh, these sums have 0.053 states per eV and atom at the Fermi level.", "The resistivity times λ is 114 × 10⁻¹⁶ Ω m² along c, 171 along b and 228 along a, with a harmonic mean of 158.", "In this method it has few carriers, whose number rests on a slight overlap of the bands, so these figures are only rough."]}, "run_times": {"this_property": ["r²SCAN single point with band energies, 5 runs (16 atoms, 144 k-points): from 8 s (bands at 46 k-points) to 33 s (bands at 320 k-points) on 16 vCPUs (AMD EPYC), summing to 1.9 min.", "BoltzTraP2, band interpolation and Boltzmann transport, 3 runs (16 atoms, 5 bands): from 3 s (46 irreducible k-points) to 3 s (280 irreducible k-points) on 4 vCPUs (Intel Xeon), summing to 9 s.", "Together these used 32 vCPU-minutes."]}}